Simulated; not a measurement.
{"formula": "ZnMnSi2O6", "space_group": "C2/c", "property": "refractive index and optical absorption", "method": {"name": "r²SCAN+U by independent particles, moved to HSE06's gap, without excitons, local fields, phonons or spin–orbit coupling", "program": "dft", "known_error": "We have no test on magnets, and in our tests on 54 other crystals with direct gaps over 1.2 eV, it missed the refractive index measured below the gap by 3% on average."}, "notes": ["In a magnet one shift for all transitions is crude, and those within an ion's own shell, which colour many such crystals, are missing.", "The onsets share the error of HSE06's gap. In our tests on eight chalcogenides of divalent manganese, HSE06 missed the measured gap by 0.3 eV on average, and was about 1 eV too narrow in the one oxide.", "The remaining notes are on the crystal's structure and ground state.", "In our tests on oxides of divalent Mn or Ni, the gap in r²SCAN with a U was mostly too narrow, by up to 1.8 eV.", "r²SCAN+U can choose the wrong magnetic order, or give one to a crystal that really has none."], "structure": {"cell": {"a": 9.823, "b": 9.398, "c": 5.355, "beta": 110.96}, "sites": [["Zn", "4e", 0, 0.236, 0.25], ["Mn", "4e", 0, 0.8941, 0.25], ["Si", "8f", 0.1958, 0.4172, 0.7186], ["O", "8f", 0.1177, 0.266, 0.6167], ["O", "8f", 0.1265, 0.0867, 0.1627], ["O", "8f", 0.1451, 0.4756, 0.9599]], "relaxed_in": "r²SCAN+U (U = 1.7 eV on Mn)", "starting_structure": "a calculated one from the Materials Project"}, "values": {"refractive_index_at_long_wavelengths": 1.69, "electronic_permittivity": 2.87, "refractive_index_at_589_nm": 1.71, "refractive_index_at_589_nm_by_polarisation": {"at 9° from a": 1.69, "along b": 1.7, "nearly perpendicular to the ab plane": 1.74}, "birefringence_at_long_wavelengths": 0.04, "birefringence_at_589_nm": 0.042, "abbe_number": 60, "onset_of_direct_absorption_at_1_per_μm_eV": 5.45, "onset_above_band_gap_eV": 1.45, "onset_of_direct_absorption_at_10_per_μm_eV": 7.04, "direct_absorption_at_589_nm_per_μm": 0, "efficiency_of_an_ideal_solar_cell_0.5_μm_thick_by_direct_absorption_percent": 0.0}, "ground_state": {"method": "r²SCAN+U", "program": "dft", "energy_above_hull_meV_per_atom": 11, "magnetic_order": "antiferromagnetic"}, "notes_on_the_results": {"notes": ["Every transition is moved up by 1.07 eV, which makes the least direct gap 4.00 eV, as in HSE06. That is also its band gap.", "The transition across r²SCAN+U's least direct gap is forbidden or nearly so: its Kane energy 2|p|²/m is under 0.01 eV. The first transition at that point whose mean Kane energy is 1 eV or more lies 2.41 eV higher.", "Direct absorption that is under 1 per μm, but can still matter in a thick piece, begins at the least direct gap of 4.00 eV.", "Some polarisation reaches 1 per μm at 5.16 eV, and at 5.81 eV all of them do, a spread of 0.65 eV. The first polarisation lies along b and the last at 51° from c, 90° apart."]}, "run_times": {"this_property": ["HSE06 single point with band energies (40 atoms, 20 k-points, bands at 6 k-points, spin-polarised): 73 s on 16 vCPUs (AMD EPYC).", "r²SCAN+U single point with independent-particle optics, 2 runs (40 atoms, 84 k-points, spin-polarised): 54 s (1 k-point for the optics, 79 empty bands) and 76 min (126 empty bands) on 16 vCPUs (AMD EPYC).", "Together these used 21 vCPU-hours."]}}